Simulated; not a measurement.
{"formula": "Ca2Au9Ga3", "space_group": "C222", "property": "Bader charges", "method": {"name": "r²SCAN, with Bader's analysis of the density", "program": "our DFT code", "known_error": "In our tests on over 100 crystals, our DFT code's and VASP's mean charges of an element differed by 0.01 e in the median, and by about 0.3 e at most, in perchlorates, where our DFT code's match a calculation with all the electrons."}, "notes": ["Sites are numbered by element in the order of the structure's list, and are given only where an element's atoms differ by 0.05 e or more.", "A Bader charge is not an oxidation state: in a salt it's usually smaller, and in an alloy it also counts how the atoms share the space.", "Our own script averages the atoms' charges, and gives any maximum of the density on a bond between two like atoms of a non-metal or metalloid to those atoms.", "Electrons between the atoms, as in an electride, count as an atom's unless the density has a maximum there.", "The values leave out spin–orbit coupling."], "values": {"mean_charges_e": {"Ca": 1.47, "Au": -0.53, "Ga": 0.61}, "charges_of_unlike_sites_e": {"Au1": -0.3, "Au2": -0.59, "Au3": -0.52, "Au4": -0.56, "Ga1": 0.66, "Ga2": 0.6, "Ga3": 0.57}, "mean_basin_volumes_Å3": {"Ca": 13.1, "Au": 21.9, "Ga": 13.6}}, "structure": {"cell": {"a": 5.333, "b": 9.974, "c": 9.928}, "sites": [["Ca", "4k", 0.25, 0.25, 0.2417], ["Au", "2a", 0, 0, 0], ["Au", "4k", 0.25, 0.25, 0.5431], ["Au", "4k", 0.25, 0.25, 0.939], ["Au", "8l", 0.2482, 0.4497, 0.7407], ["Ga", "2b", 0, 0.5, 0], ["Ga", "2c", 0.5, 0, 0.5], ["Ga", "2d", 0, 0, 0.5]], "relaxed_in": "r²SCAN", "starting_structure": "a calculated one, made by putting other elements into a structure from the Materials Project or the Crystallography Open Database and relaxing it with the learned potential PET-OMat"}, "ground_state": {"method": "r²SCAN", "program": "our DFT code", "energy_above_hull_meV_per_atom": 41, "magnetic_order": "none"}, "notes_on_the_results": {"notes": ["The remaining notes are on the crystal's structure and ground state.", "The crystal lies 41 meV per atom above another structure of this formula, one from Alexandria in space group C2/c."]}, "run_times": {"this_property": ["Our DFT code, r²SCAN single point with Bader charges (14 atoms, 384 k-points): 44 s on 16 vCPUs (Intel Xeon)."]}}